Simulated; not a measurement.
{"formula": "Sc8Hf", "space_group": "I4/mmm", "property": "a calculation that gave no result", "of": {"calculation": "magnetocrystalline anisotropy", "settings": {"functional": "r2SCAN", "self-consistent": false}}, "method": {"name": "magnetocrystalline anisotropy, for the crystal as relaxed in r²SCAN", "program": "dft"}, "caution": "The crystal's structure or ground state is in some doubt; see the notes after the results.", "structure": {"cell": {"a": 9.816, "c": 4.621}, "sites": [["Sc", "8h", 0.3391, 0.3391, 0], ["Sc", "8i", 0.3288, 0, 0], ["Hf", "2a", 0, 0, 0]], "relaxed_in": "r²SCAN", "starting_structure": "a calculated one from the Alexandria database"}, "ground_state": {"method": "r²SCAN", "program": "dft", "energy_above_hull_meV_per_atom": 87, "magnetic_order": "antiferromagnetic"}, "notes_on_the_results": {"notes": ["The anisotropy is not settled, since the spins' response to spin–orbit coupling could not be solved.", "The remaining notes are on the crystal's structure and ground state.", "DFT often gives a metal weak moments that the real one lacks, so this one's may not be real."]}, "run_times": {"this_calculation": ["r²SCAN single point with force-theorem magnetic anisotropy, stopped by an error, 2 runs (18 atoms, 108 k-points, spin-polarised): 98 s to 2.2 min each on 16 vCPUs (AMD EPYC)."]}}